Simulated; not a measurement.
{"material": "amorphous SiO₂/largely crystalline HfO₂ with an oxide layer of 75% Nb and 25% Li", "family": "dipole layers between amorphous silica and largely crystalline hafnia", "design": {"dopant": "Li", "codopant": "Nb", "share": 75}, "added_cations_1e14_per_cm2": {"Li": 1.81, "Nb": 5.44}, "method": "Learned potentials made this structure. NEP89 quenched the two films, and PET-MAD relaxed them, and then, with every mass set to 25 u, melted the middle of the stack at 5000 K, held it at 3200 K for 4.5 ps, cooled it to 1400 K in 9 ps and then to 100 K, and relaxed it. r²SCAN at 500 eV (PAW, Γ point, dipole correction) then relaxed it for up to 12 steps, towards 0.12 eV/Å. Atoms tagged 0 stayed where the potentials put them, and those tagged 2 moved as one body. The undoped stacks' and crystalline oxides' values were calculated beforehand in the DFT code, with the same PAW files. A threshold shift is the vacuum step of a blank, which is the same stack with a layer of HfO₂, less this stack's.", "check_against_measurements": "This method missed its check: for six elements, differences between mean shifts were 0.32 V off, where 0.25 was allowed and predicting no change gives 0.44. That supports a large change's direction, and not its size. The other quantities are unchecked. No measured shift was compared for Li. No measured shift was compared for Nb.", "limits": "There is no silicon channel, gate metal or fixed charge, and the layer was put at the interface by hand. The potentials have no explicit long-range electrostatics. PET-MAD's energies favour large dipoles more than r²SCAN's do, so it probably exaggerates differences between layers. The slab's free faces can set its gap. The melt's height is fixed by an assumed volume for each oxide, which the added thickness mostly repeats.", "note": "This is one small glass. Its step scatters from glass to glass by 0.6 to 1.2 V, depending on the layer, so only the mean of many is a prediction. A state's shares are as the DFT code divides it among the atoms, and another division would give other shares.", "zero_of_the_shifts": "The blank only adds HfO₂ to HfO₂, which should shift nothing, yet its vacuum step lies 0.26 ± 0.05 V from that of the stack with no layer, for an unknown cause. So the zero of these shifts is unsure by about that much, and those from the blank were mostly more negative than the measured ones.", "threshold_shift_of_all_cells_V": {"mean": -0.38, "standard_error": 0.066, "cells": 128, "mean_from_the_stack_with_no_layer": -0.116}, "r2SCAN": {"vacuum_step_hafnia_less_silica_eV": -1.977, "slab_gap_eV": 3.367, "highest_filled_state_shares": {"Si": 0.03, "O": 0.95, "Hf": 0.0, "Nb": 0.01, "Li": 0.0}, "lowest_empty_state_shares": {"Si": 0.01, "O": 0.33, "Hf": 0.03, "Nb": 0.63, "Li": 0.0}, "threshold_shift_V": 0.376, "largest_force_left_eV_per_angstrom": 0.112, "dopants": {"Li": {"effective_coordination_number": 2.99, "oxygen_bond_angstrom": 1.941, "share_of_its_oxygens_on_Si": 0.33, "share_of_its_oxygens_on_Hf": 0.5}, "Nb": {"effective_coordination_number": 4.57, "oxygen_bond_angstrom": 1.911, "share_of_its_oxygens_on_Si": 0.54, "share_of_its_oxygens_on_Hf": 0.31}}, "Si_O_Si_bridges": 38, "oxygens_on_one_Si": 20, "O_O_bonds": 0}, "structure_from_the_learned_potentials": {"cell_angstrom": [10.5, 10.5, 29.0], "elements": "Si Si Si Si O Si O O O O O O O O Si O Si O O O O Si Si O Si O Si Si O Si O Si O O Si O O Si Si O Si O O O Si O Si O O O O O O O O Si O O O Si O O O O O O Si O O O Si O O O O Hf Hf Hf O O Hf O Hf O Hf O O Hf O O Hf Hf O O Hf Hf O O Hf Hf O O O O Hf O O Hf O Hf O O Hf O O O O O O O Hf O O O O Hf Hf O O O O O Hf Hf O O O O O O O O Hf Hf O O Nb Nb Nb O O Nb Nb O O O Li O O O Nb O O O O Li O O", "tags": "101101010100101010011001100100000010100100011100110111110010110101011110122222222111122111122121111111221112212121212212111211212211122212122222111111111111111111111111", "positions_angstrom": [[5.002, 1.503, 11.075], [0.029, 0.477, 6.207], [8.132, 3.005, 15.814], [2.097, 1.612, 10.149], [0.359, 4.674, 5.568], [8.049, 1.431, 10.374], [9.82, 3.483, 7.59], [8.033, 8.091, 15.232], [0.684, 6.24, 7.778], [8.699, 9.533, 13.093], [0.181, 1.954, 5.556], [3.672, 9.9, 7.86], [10.484, 7.3, 10.092], [10.15, 7.222, 5.579], [4.538, 4.09, 9.48], [7.643, 7.976, 5.657], [10.36, 6.018, 9.135], [6.54, 6.491, 7.455], [8.519, 3.264, 5.287], [6.459, 1.112, 10.435], [2.313, 7.073, 14.541], [5.299, 6.483, 8.467], [2.772, 0.63, 7.258], [6.761, 2.809, 14.918], [7.527, 9.171, 14.128], [7.267, 3.893, 7.51], [9.726, 9.904, 8.728], [1.918, 4.624, 10.764], [4.418, 3.445, 7.959], [9.18, 8.419, 6.084], [9.658, 9.838, 5.408], [4.358, 3.107, 6.388], [4.987, 6.878, 5.376], [2.139, 1.494, 8.486], [7.828, 9.4, 19.114], [1.559, 10.446, 6.416], [4.516, 9.401, 10.751], [0.732, 6.16, 6.148], [6.57, 6.749, 5.867], [5.132, 7.988, 8.964], [3.713, 6.039, 6.039], [9.44, 8.628, 7.703], [3.912, 6.239, 7.643], [4.954, 3.116, 10.711], [3.898, 8.974, 9.264], [1.934, 5.599, 12.078], [8.556, 4.02, 8.464], [9.779, 0.637, 7.652], [0.913, 0.922, 11.021], [10.119, 6.001, 15.12], [2.232, 6.563, 5.646], [8.82, 1.448, 11.806], [5.626, 5.302, 9.505], [0.73, 9.0, 11.842], [8.336, 2.864, 9.63], [1.061, 8.477, 10.348], [7.074, 5.351, 5.216], [8.817, 5.601, 8.788], [9.565, 2.633, 15.202], [9.993, 3.36, 5.979], [0.516, 4.819, 9.994], [3.603, 1.048, 10.354], [3.708, 4.437, 5.691], [0.678, 9.635, 9.291], [3.584, 1.677, 6.3], [9.229, 9.133, 18.355], [7.146, 3.866, 5.885], [3.186, 4.927, 9.822], [2.571, 8.176, 9.823], [8.674, 10.47, 9.815], [2.862, 6.217, 13.285], [5.812, 2.971, 5.655], [9.716, 3.667, 18.291], [0.851, 6.739, 23.731], [7.854, 6.739, 23.724], [4.354, 0.12, 22.253], [6.103, 2.785, 23.354], [7.853, 0.122, 22.255], [6.103, 4.255, 21.961], [9.605, 6.784, 21.768], [9.602, 2.784, 23.36], [7.931, 4.499, 16.388], [2.544, 8.755, 15.64], [7.926, 2.861, 19.85], [0.852, 9.842, 18.137], [6.104, 6.783, 21.768], [9.604, 4.256, 21.969], [4.437, 4.479, 18.542], [2.841, 3.161, 18.22], [4.481, 0.403, 20.117], [4.33, 9.68, 18.243], [7.854, 5.37, 22.25], [7.849, 3.932, 23.781], [0.752, 5.7, 19.99], [0.854, 5.372, 22.256], [7.835, 4.498, 18.481], [2.095, 2.172, 14.439], [4.298, 8.182, 19.675], [1.132, 4.282, 18.393], [2.765, 1.779, 19.728], [9.224, 6.328, 17.931], [6.115, 3.389, 18.234], [2.6, 1.536, 21.771], [2.602, 9.508, 21.97], [9.768, 1.934, 19.519], [0.996, 2.942, 19.926], [4.354, 2.017, 15.442], [0.851, 0.122, 22.256], [6.105, 1.532, 21.77], [6.064, 7.137, 19.719], [2.599, 6.787, 21.772], [1.397, 3.603, 16.288], [4.353, 5.371, 22.252], [2.588, 8.45, 17.789], [4.355, 6.737, 23.726], [2.622, 5.709, 18.168], [9.602, 9.507, 21.964], [4.354, 3.93, 23.779], [4.45, 2.975, 20.055], [6.104, 9.505, 21.964], [6.105, 1.861, 19.629], [7.806, 0.337, 19.881], [7.911, 5.692, 20.134], [0.853, 1.49, 23.731], [6.42, 8.924, 18.446], [9.646, 7.166, 19.723], [2.603, 2.784, 23.356], [0.676, 0.383, 20.032], [7.852, 9.181, 23.781], [0.85, 9.182, 23.782], [1.531, 0.007, 16.062], [4.359, 5.733, 20.152], [2.546, 7.113, 19.561], [2.602, 8.035, 23.358], [4.354, 9.179, 23.78], [0.853, 3.932, 23.784], [3.224, 9.6, 13.804], [7.853, 1.49, 23.73], [4.395, 4.519, 16.436], [4.352, 1.488, 23.725], [2.603, 4.257, 21.967], [9.602, 1.536, 21.774], [6.104, 8.033, 23.354], [9.602, 8.034, 23.354], [6.113, 5.897, 18.198], [3.954, 7.241, 12.593], [9.494, 7.195, 16.161], [6.057, 1.269, 15.978], [10.149, 0.122, 12.304], [10.5, 1.221, 17.618], [6.868, 10.427, 14.976], [3.15, 3.614, 15.406], [0.682, 1.68, 15.595], [4.89, 0.809, 12.544], [0.452, 8.338, 16.438], [2.66, 0.373, 18.345], [6.153, 4.752, 15.772], [3.401, 4.781, 13.955], [7.886, 8.198, 20.234], [0.167, 0.658, 13.937], [4.538, 9.099, 12.59], [0.841, 8.251, 19.612], [2.049, 3.034, 10.945], [7.743, 1.806, 16.885], [6.23, 8.658, 13.277], [3.539, 1.027, 13.885], [5.55, 0.878, 17.815], [4.34, 9.446, 16.242]]}, "structure_after_r2SCAN": {"cell_angstrom": [10.5, 10.5, 29.0], "elements": "Si Si Si Si O Si O O O O O O O O Si O Si O O O O Si Si O Si O Si Si O Si O Si O O Si O O Si Si O Si O O O Si O Si O O O O O O O O Si O O O Si O O O O O O Si O O O Si O O O O Hf Hf Hf O O Hf O Hf O Hf O O Hf O O Hf Hf O O Hf Hf O O Hf Hf O O O O Hf O O Hf O Hf O O Hf O O O O O O O Hf O O O O Hf Hf O O O O O Hf Hf O O O O O O O O Hf Hf O O Nb Nb Nb O O Nb Nb O O O Li O O O Nb O O O O Li O O", "tags": "101101010100101010011001100100000010100100011100110111110010110101011110122222222111122111122121111111221112212121212212111211212211122212122222111111111111111111111111", "positions_angstrom": [[5.042, 1.518, 10.996], [0.029, 0.477, 6.207], [8.741, 3.549, 15.295], [2.094, 1.691, 10.128], [0.359, 4.674, 5.568], [8.045, 1.45, 10.342], [9.82, 3.483, 7.59], [8.283, 8.231, 15.108], [0.684, 6.24, 7.778], [8.892, 9.492, 12.912], [0.181, 1.954, 5.556], [3.672, 9.9, 7.86], [10.547, 7.326, 10.088], [10.15, 7.222, 5.579], [4.54, 4.105, 9.458], [7.643, 7.976, 5.657], [10.363, 6.035, 9.142], [6.54, 6.491, 7.455], [8.519, 3.264, 5.287], [6.457, 1.161, 10.242], [2.782, 7.096, 14.402], [5.299, 6.483, 8.467], [2.772, 0.63, 7.258], [7.374, 3.268, 14.423], [7.745, 9.291, 14.01], [7.267, 3.893, 7.51], [9.726, 9.904, 8.728], [1.943, 4.671, 10.746], [4.418, 3.445, 7.959], [9.18, 8.419, 6.084], [9.658, 9.838, 5.408], [4.358, 3.107, 6.388], [4.987, 6.878, 5.376], [2.139, 1.494, 8.486], [8.439, 9.838, 18.666], [1.559, 10.446, 6.416], [4.734, 9.557, 10.587], [0.732, 6.16, 6.148], [6.57, 6.749, 5.867], [5.154, 7.988, 8.933], [3.713, 6.039, 6.039], [9.44, 8.628, 7.703], [3.912, 6.239, 7.643], [4.951, 3.129, 10.682], [3.959, 9.005, 9.235], [2.077, 5.713, 11.997], [8.556, 4.02, 8.464], [9.779, 0.637, 7.652], [0.797, 1.054, 10.846], [10.496, 6.317, 14.391], [2.232, 6.563, 5.646], [8.749, 1.47, 11.806], [5.624, 5.316, 9.516], [0.824, 9.127, 11.787], [8.374, 2.884, 9.636], [1.114, 8.52, 10.325], [7.074, 5.351, 5.216], [8.817, 5.601, 8.788], [10.181, 3.179, 14.719], [9.993, 3.36, 5.979], [0.516, 4.848, 10.02], [3.549, 1.075, 10.461], [3.708, 4.437, 5.691], [0.703, 9.628, 9.231], [3.584, 1.677, 6.3], [9.854, 9.55, 17.94], [7.146, 3.866, 5.885], [3.171, 4.922, 9.744], [2.654, 8.256, 9.878], [8.712, 10.473, 9.846], [3.183, 6.281, 13.069], [5.812, 2.971, 5.655], [10.32, 4.083, 17.869], [1.485, 7.222, 23.26], [8.488, 7.221, 23.253], [4.988, 0.602, 21.783], [6.737, 3.267, 22.883], [8.488, 0.604, 21.784], [6.738, 4.738, 21.49], [10.24, 7.266, 21.298], [10.237, 3.266, 22.89], [8.528, 5.041, 15.907], [2.89, 8.878, 15.332], [8.523, 3.308, 19.408], [1.424, 10.247, 17.785], [6.739, 7.265, 21.298], [10.238, 4.738, 21.499], [5.071, 4.956, 18.05], [3.513, 3.575, 17.598], [5.096, 0.88, 19.651], [4.914, 10.087, 17.707], [8.488, 5.852, 21.78], [8.484, 4.414, 23.31], [1.381, 6.155, 19.548], [1.488, 5.854, 21.786], [8.452, 4.923, 18.036], [2.597, 2.34, 14.294], [4.905, 8.634, 19.167], [1.734, 4.74, 17.898], [3.404, 2.223, 19.222], [9.934, 6.614, 17.519], [6.726, 3.817, 17.747], [3.234, 2.018, 21.301], [3.236, 9.99, 21.499], [10.384, 2.413, 19.096], [1.676, 3.402, 19.406], [4.947, 2.354, 15.163], [1.486, 0.604, 21.786], [6.739, 2.015, 21.3], [6.675, 7.597, 19.244], [3.234, 7.269, 21.302], [1.877, 4.095, 15.889], [4.988, 5.853, 21.782], [3.044, 8.847, 17.458], [4.989, 7.219, 23.256], [3.247, 6.143, 17.739], [10.237, 9.989, 21.494], [4.988, 4.412, 23.309], [5.044, 3.453, 19.551], [6.738, 9.987, 21.494], [6.705, 2.309, 19.155], [8.43, 0.786, 19.413], [8.522, 6.14, 19.666], [1.487, 1.972, 23.261], [7.038, 9.368, 17.987], [10.257, 7.603, 19.258], [3.237, 3.266, 22.886], [1.339, 0.869, 19.592], [8.486, 9.663, 23.311], [1.484, 9.664, 23.311], [1.911, 0.188, 15.729], [5.003, 6.203, 19.686], [3.14, 7.553, 19.139], [3.236, 8.517, 22.887], [4.988, 9.661, 23.31], [1.488, 4.415, 23.313], [3.347, 9.681, 13.475], [8.488, 1.972, 23.26], [5.003, 4.998, 15.953], [4.987, 1.97, 23.255], [3.238, 4.739, 21.497], [10.237, 2.018, 21.304], [6.738, 8.515, 22.883], [10.236, 8.516, 22.884], [6.74, 6.344, 17.729], [4.215, 7.322, 12.31], [9.934, 7.321, 15.645], [6.721, 1.766, 15.547], [10.197, 0.221, 12.196], [11.038, 1.634, 17.222], [7.362, 10.72, 14.734], [3.68, 3.892, 15.228], [1.076, 1.931, 15.236], [5.148, 0.84, 12.466], [0.886, 8.442, 15.992], [3.281, 0.814, 17.844], [6.722, 5.419, 15.29], [3.83, 4.855, 13.614], [8.492, 8.648, 19.794], [0.317, 0.843, 13.798], [4.762, 9.179, 12.412], [1.43, 8.71, 19.3], [2.067, 3.086, 10.972], [8.399, 2.368, 16.412], [6.391, 8.784, 13.273], [3.959, 1.068, 13.919], [6.215, 1.274, 17.352], [4.756, 9.625, 15.798]]}, "run_times": ["melt and quench of 2 cells with the learned potential PET-MAD, 64 runs (168 atoms): 2,368 to 6,025 s each on 4 vCPUs (AMD EPYC, Intel Xeon).", "r²SCAN relaxation, 128 runs (168 atoms): 86 to 1,017 s each on 16 vCPUs (AMD EPYC, Intel Xeon).", "HSE06 single point, 4 runs (168 atoms): 381 to 480 s each on 16 vCPUs (AMD EPYC)."]}